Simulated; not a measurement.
{"formula": "C3H4AgN3", "space_group": "Pna2_1", "property": "band gap", "method": {"name": "HSE06, without phonons or spin–orbit coupling, but for the values that name the coupling", "program": "dft"}, "notes": ["The change that spin–orbit coupling makes to the gap is from HSE06 made self-consistent with it.", "Coordinates of k are in the reciprocal axes of the conventional cell."], "values": {"band_gap_eV": 5.31, "gap_type": "direct", "valence_top_at": "Γ", "conduction_bottom_at": "Γ", "least_direct_gap_eV": 5.31, "band_gap_with_spin_orbit_eV": 5.2, "least_direct_gap_with_spin_orbit_eV": 5.2}, "structure": {"cell": {"a": 11.099, "b": 11.024, "c": 3.505}, "sites": [["Ag", "4a", 0.1149, 0.0998, 0], ["C", "4a", 0.0702, 0.6379, 0.345], ["C", "4a", 0.1316, 0.7443, 0.5128], ["C", "4a", 0.236, 0.3598, 0.2431], ["N", "4a", 0.0765, 0.8478, 0.5953], ["N", "4a", 0.1627, 0.9233, 0.7435], ["N", "4a", 0.25, 0.7473, 0.6023], ["H", "4a", 0.014, 0.3334, 0.7122], ["H", "4a", 0.0494, 0.5699, 0.5627], ["H", "4a", 0.1284, 0.5954, 0.1331], ["H", "4a", 0.1518, 0.3954, 0.347]], "relaxed_in": "r²SCAN+rVV10", "starting_structure": "a measured one from the Crystallography Open Database"}, "ground_state": {"method": "r²SCAN+rVV10", "program": "dft", "energy_above_hull_meV_per_atom": 216, "band_gap_eV": 3.97, "magnetic_order": "none"}, "notes_on_the_results": {"notes": ["The valence bands are as high at the zone-boundary point k = (0, 0.5, 0.5), to within 0.01 eV.", "The remaining notes are on the crystal's structure and ground state.", "Its volume ends 8% smaller and its cell's c ends 8% shorter than in the measured structure from which it began."], "on_the_method": {"known_error": "In our tests on crystals other than halides to which it gave 4 to 6 eV, HSE06 missed 14 measured band gaps by 0.4 eV on average, nearly always too narrow, and 28 edges of absorption by as much, either way."}}, "run_times": {"this_property": ["HSE06 single point with band energies (44 atoms, 12 k-points, bands at 6 k-points): 55 s on 16 vCPUs (AMD EPYC).", "r²SCAN+SOC single point with band energies (44 atoms, 20 k-points, with a search for the band edges over many further k-points): 39 s on 16 vCPUs (AMD EPYC).", "HSE06+SOC single point with band energies (44 atoms, 12 k-points, bands at 1 k-point): 2.9 min on 32 vCPUs (AMD EPYC).", "r²SCAN single point (44 atoms, 24 k-points): 23 s on 4 vCPUs (AMD EPYC).", "r²SCAN single point (44 atoms, 108 k-points): 26 s on 16 vCPUs (AMD EPYC).", "r²SCAN single point with band energies, 2 runs (44 atoms, 24 k-points): 16 s (bands at 26 k-points) and 34 s (bands at 63 k-points) on 16 vCPUs (AMD EPYC).", "Together these used 2.3 vCPU-hours."]}}